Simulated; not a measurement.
{"material": "VZn₃ on 4H-SiC(0001)", "family": "contacts to silicon carbide", "design": {"semiconductor": "4H-SiC", "face": "(0001)", "contact": "VZn3"}, "name": "VZn₃ on 4H-SiC(0001)", "semiconductor": "4H-SiC", "semiconductor_face": "(0001)", "contact": "VZn3", "contact_structure": "relaxed from COD 1527225", "contact_space_group": "Pm-3m", "spin": "none, so any magnetic order is left out", "terminating_element": null, "segregated_element": null, "method": "Periodic cells of alternating semiconductor and contact, each with two interfaces and its own orientation of the contact, which takes the strain. The learned potential PET-MAD chose each cell's endings and arrangement. Our DFT code then relaxed all but the semiconductor's middle in r²SCAN (PAW, 480 eV). A barrier joins r²SCAN's Fermi level to the bulk's HSE06 band edges through the electrostatic potential in that middle, with spin–orbit coupling in the valence edge. It is the named face's, and the interface energy is the mean of that face's and the opposite one's. The interface energy is against the bulk semiconductor and the strained contact, whose strain energy is the learned potential's, at the chemical potentials given, which are in the middle of any range that is left free, and against the pure element for any added atoms. That with no reservoir has each cell at the potentials that favour it least, of those that the two crystals allow. A relaxation has settled once its forces are under 0.12 eV/Å and the next step promises under 0.03 eV, or once they are under 0.35 eV/Å and two steps have gained under 0.03 eV.", "check_against_measurements": {"summary": "This method failed its comparison with measurements on such contacts. Against 8 published barriers of cleanly laid or reacted contacts on bare 6H-SiC, it was 0.39 eV off (root mean square), and 0.18 eV too high on average. Seven more, on oxygen-covered 3C-SiC, were 0.71 eV too low. Over all 15, the difference between two contacts was 0.51 eV off, which is worse than the 0.41 eV of predicting none, and had the right sign in only 12 of 23 pairs that differ by 0.2 eV or more. Most compounds, and interface energies, are unchecked. The calculated gaps are 0.11 to 0.14 eV under the measured ones in Hara's thesis (Kyoto University). So these values are this method's, and aren't known to be a real contact's.", "properties": {}}, "notes": ["on this polar face the barrier is rough, as the potential's slope in the semiconductor's middle is followed in a straight line to the face", "every interface is clean and at 0 K; the search lets the outer 3 to 4 Å of each crystal mix, which for a reactive metal can take up most or all of the contact, as that may be only 11 Å thick", "the search is short and can miss the lowest arrangement, and the barriers have no image lowering or band bending", "the k-mesh is shifted to leave out the zone's centre, so states at a band's very edge aren't sampled; a negative barrier means that the Fermi level lies in the band, and its size is rough", "VASP supplied the band edges' small steps from the k-mesh to the true extrema, and the spin–orbit shift", "the search could add or remove outer atoms, so the element that meets the contact needn't be the one that usually ends this face"], "electron_barrier_eV": 1.38, "hole_barrier_eV": 1.76, "hse06_band_gap_eV": 3.14, "interface_energy_J_per_m2": 1.59, "interface_energy_with_no_reservoir_J_per_m2": 1.79, "values_are": "means over the cells", "cells_without_a_result": 0, "barrier_standard_error_eV": 0.37, "barrier_standard_error_is": "from these cells' scatter", "chemical_potentials_against_the_elements_eV": {"Si": -0.36, "C": -0.36, "V": -0.17, "Zn": -0.06}, "cells": [{"contact_face": "(111)", "contact_strains_percent": [-0.4, -0.4], "area_angstrom2": 24.6, "formula": "C27Si27V6Zn21", "electron_barrier_eV": 1.01, "hole_barrier_eV": 2.13, "interface_energy_J_per_m2": 1.49, "rough_electron_barrier_at_the_opposite_face_eV": 3.17, "k_mesh": [6, 6, 1], "largest_force_eV_per_angstrom": 0.034, "relaxation_settled": true, "thickest_mixed_layer_angstrom": 0.0, "contact_atoms": 27, "contact_atoms_over_3.6_angstrom_from_the_semiconductors": 20, "structure_from_the_learned_potential": {"lattice_angstrom": [[0.0, 5.327, 0.0], [-4.614, -2.664, 0.0], [1.549, -0.887, 38.051]], "species": ["Zn", "Zn", "Zn", "V", "Zn", "Zn", "Zn", "C", "C", "C", "Si", "Si", "Si", "C", "C", "C", "Si", "Si", "Si", "C", "C", "C", "Si", "Si", "Si", "C", "C", "C", "Si", "Si", "Si", "C", "C", "C", "Si", "Si", "Si", "C", "C", "C", "Si", "Si", "Si", "C", "C", "C", "Si", "Si", "Si", "C", "C", "C", "Si", "Si", "Si", "C", "C", "C", "Si", "Si", "Si", "V", "Zn", "Zn", "Zn", "Zn", "Zn", "Zn", "V", "V", "Zn", "Zn", "Zn", "V", "Zn", "Zn", "Zn", "V", "Zn", "Zn", "Zn"], "cartesian_positions_angstrom": [[-2.279, -0.49, -14.471], [-4.604, -1.73, -14.474], [-2.369, 2.203, -14.472], [-0.008, 3.545, -14.465], [-3.303, 0.148, -12.325], [-0.033, 5.056, -12.328], [-1.307, 2.769, -12.328], [-3.075, -0.002, -10.367], [-1.542, 2.658, -10.367], [-0.005, -0.0, -10.368], [-1.544, -0.89, -9.794], [-4.615, -0.894, -9.794], [-3.076, 1.776, -9.794], [-3.076, 1.774, -7.876], [-1.54, 4.438, -7.876], [-4.614, -0.891, -7.876], [-4.615, 0.886, -7.259], [-1.539, 0.886, -7.257], [-3.076, 3.549, -7.256], [-1.538, 0.887, -5.347], [-3.076, -1.776, -5.347], [-4.614, 0.887, -5.348], [-4.614, -0.889, -4.734], [-1.538, 4.438, -4.734], [-3.076, 1.775, -4.734], [-4.614, -0.888, -2.836], [-1.538, 4.44, -2.836], [-3.076, 1.776, -2.836], [-3.076, 0.0, -2.205], [0.0, 0.0, -2.205], [-1.538, 2.664, -2.205], [-3.076, 0.0, -0.312], [0.0, 0.0, -0.312], [-1.538, 2.664, -0.312], [-4.614, -0.888, 0.312], [-1.538, 4.44, 0.312], [-3.076, 1.776, 0.312], [-4.614, -0.888, 2.199], [-1.538, 4.44, 2.199], [-3.076, 1.776, 2.199], [-1.538, 0.888, 2.83], [-3.076, -1.776, 2.83], [-4.614, 0.888, 2.83], [-1.539, 0.889, 4.728], [-3.074, -1.774, 4.729], [-4.613, 0.887, 4.728], [-4.614, -0.891, 5.348], [-1.534, 4.442, 5.348], [-3.079, 1.779, 5.348], [-3.081, 1.782, 7.243], [-4.613, -0.894, 7.243], [-1.531, 4.444, 7.243], [-3.075, 0.002, 7.858], [-1.537, 2.665, 7.861], [-4.613, 2.665, 7.887], [-3.077, 0.003, 9.735], [-1.539, 2.666, 9.746], [-0.002, 5.33, 9.828], [-4.608, -0.87, 10.392], [-1.556, -0.888, 10.395], [-3.066, 1.765, 10.395], [-4.608, 2.658, 12.391], [-0.02, 2.627, 12.71], [-2.259, 3.983, 12.711], [-2.314, 1.363, 12.71], [-3.837, -1.357, 14.801], [-1.516, 0.001, 14.804], [-3.853, 1.331, 14.802], [-1.53, 2.655, 14.904], [-3.068, -0.008, 16.993], [-0.757, 3.996, 17.023], [-0.757, 1.316, 17.024], [-3.077, 2.658, 17.024], [-4.607, 2.656, 19.21], [-2.305, 1.32, 19.193], [-2.304, 3.994, 19.194], [-4.601, -0.006, 19.194], [-1.533, 2.658, 21.35], [-3.844, -1.34, 21.394], [-3.842, 1.33, 21.394], [-1.529, -0.005, 21.394]]}, "structure_relaxed_in_r2scan": {"lattice_angstrom": [[0.0, 5.327, 0.0], [-4.614, -2.664, 0.0], [1.554, -0.879, 38.053]], "species": ["Zn", "Zn", "Zn", "V", "Zn", "Zn", "Zn", "C", "C", "C", "Si", "Si", "Si", "C", "C", "C", "Si", "Si", "Si", "C", "C", "C", "Si", "Si", "Si", "C", "C", "C", "Si", "Si", "Si", "C", "C", "C", "Si", "Si", "Si", "C", "C", "C", "Si", "Si", "Si", "C", "C", "C", "Si", "Si", "Si", "C", "C", "C", "Si", "Si", "Si", "C", "C", "C", "Si", "Si", "Si", "V", "Zn", "Zn", "Zn", "Zn", "Zn", "Zn", "V", "V", "Zn", "Zn", "Zn", "V", "Zn", "Zn", "Zn", "V", "Zn", "Zn", "Zn"], "cartesian_positions_angstrom": [[-2.266, -0.488, -14.458], [-4.611, -1.721, -14.46], [-2.366, 2.192, -14.457], [-0.003, 3.55, -14.523], [-3.286, 0.18, -12.314], [-0.058, 5.062, -12.314], [-1.283, 2.75, -12.315], [-3.074, -0.0, -10.358], [-1.539, 2.661, -10.357], [-0.002, 0.001, -10.357], [-1.541, -0.888, -9.782], [-4.612, -0.893, -9.782], [-3.072, 1.777, -9.782], [-3.076, 1.776, -7.871], [-1.54, 4.439, -7.871], [-4.614, -0.889, -7.871], [-4.614, 0.887, -7.254], [-1.538, 0.887, -7.253], [-3.076, 3.551, -7.252], [-1.538, 0.888, -5.346], [-3.076, -1.776, -5.346], [-4.614, 0.888, -5.347], [-4.614, -0.888, -4.735], [-1.538, 4.439, -4.735], [-3.076, 1.776, -4.735], [-4.614, -0.888, -2.836], [-1.538, 4.44, -2.836], [-3.076, 1.776, -2.836], [-3.076, 0.0, -2.205], [0.0, 0.0, -2.205], [-1.538, 2.664, -2.205], [-3.076, 0.0, -0.312], [0.0, 0.0, -0.312], [-1.538, 2.664, -0.312], [-4.614, -0.888, 0.312], [-1.538, 4.44, 0.312], [-3.076, 1.776, 0.312], [-4.614, -0.888, 2.199], [-1.538, 4.44, 2.199], [-3.076, 1.776, 2.199], [-1.538, 0.888, 2.83], [-3.076, -1.776, 2.83], [-4.614, 0.888, 2.83], [-1.54, 0.889, 4.734], [-3.074, -1.774, 4.734], [-4.613, 0.885, 4.734], [-4.614, -0.893, 5.348], [-1.533, 4.441, 5.347], [-3.079, 1.779, 5.347], [-3.081, 1.781, 7.248], [-4.614, -0.895, 7.249], [-1.53, 4.442, 7.248], [-3.075, 0.0, 7.858], [-1.537, 2.664, 7.864], [-4.613, 2.664, 7.887], [-3.075, -0.0, 9.732], [-1.537, 2.664, 9.753], [0.001, 5.327, 9.853], [-4.604, -0.861, 10.405], [-1.566, -0.894, 10.406], [-3.055, 1.754, 10.406], [-4.613, 2.663, 12.358], [-0.018, 2.619, 12.711], [-2.258, 3.998, 12.712], [-2.334, 1.365, 12.712], [-3.843, -1.348, 14.801], [-1.525, -0.0, 14.804], [-3.853, 1.333, 14.804], [-1.536, 2.659, 14.863], [-3.072, -0.006, 16.99], [-0.764, 3.994, 17.011], [-0.762, 1.32, 17.008], [-3.08, 2.657, 17.008], [-4.608, 2.656, 19.193], [-2.301, 1.326, 19.186], [-2.303, 3.991, 19.185], [-4.604, -0.006, 19.186], [-1.53, 2.661, 21.366], [-3.838, -1.338, 21.379], [-3.84, 1.333, 21.378], [-1.523, -0.002, 21.378]]}}, {"contact_face": "(100)", "contact_strains_percent": [-0.4, -4.1], "area_angstrom2": 41.0, "formula": "C45Si50V12Zn36", "electron_barrier_eV": 1.75, "hole_barrier_eV": 1.38, "interface_energy_J_per_m2": 1.7, "rough_electron_barrier_at_the_opposite_face_eV": 1.14, "k_mesh": [6, 4, 1], "largest_force_eV_per_angstrom": 0.111, "relaxation_settled": true, "thickest_mixed_layer_angstrom": 0.0, "contact_atoms": 48, "contact_atoms_over_3.6_angstrom_from_the_semiconductors": 36, "structure_from_the_learned_potential": {"lattice_angstrom": [[0.0, 5.327, 0.0], [-7.689, -2.664, 0.0], [0.491, -0.963, 40.453]], "species": ["Zn", "Zn", "Zn", "Zn", "Zn", "Zn", "Zn", "Zn", "Zn", "V", "V", "V", "Si", "Si", "Si", "Si", "Si", "C", "C", "C", "C", "C", "Si", "Si", "Si", "Si", "Si", "C", "C", "C", "C", "C", "Si", "Si", "Si", "Si", "Si", "C", "C", "C", "C", "C", "Si", "Si", "Si", "Si", "Si", "C", "C", "C", "C", "C", "Si", "Si", "Si", "Si", "Si", "C", "C", "C", "C", "C", "Si", "Si", "Si", "Si", "Si", "C", "C", "C", "C", "C", "Si", "Si", "Si", "Si", "Si", "C", "C", "C", "C", "C", "Si", "Si", "Si", "Si", "Si", "C", "C", "C", "C", "C", "Si", "Si", "Si", "Si", "Si", "C", "C", "C", "C", "C", "Si", "Si", "Si", "Si", "Si", "Zn", "Zn", "Zn", "Zn", "Zn", "Zn", "Zn", "Zn", "Zn", "V", "V", "V", "Zn", "Zn", "Zn", "Zn", "Zn", "Zn", "V", "V", "V", "Zn", "Zn", "Zn", "Zn", "Zn", "Zn", "Zn", "Zn", "Zn", "V", "V", "V", "Zn", "Zn", "Zn"], "cartesian_positions_angstrom": [[-7.143, -0.016, -16.011], [-2.07, 0.027, -16.009], [-4.606, 2.671, -16.001], [-2.044, 2.765, -15.997], [-7.167, 2.577, -15.998], [-4.605, 0.001, -15.976], [-0.763, 1.341, -14.328], [-5.804, 1.172, -14.069], [-3.416, -1.165, -14.043], [-3.265, 1.522, -14.005], [-5.952, -1.525, -13.99], [-0.762, 4.002, -13.876], [-4.608, 2.64, -12.316], [-6.8, -0.091, -12.27], [-2.417, 0.134, -12.265], [-1.72, 2.56, -12.216], [-7.504, -2.536, -12.211], [-3.011, -0.005, -10.438], [-6.218, 0.011, -10.436], [-4.614, 2.644, -10.422], [-7.658, 2.672, -10.333], [-1.578, 2.659, -10.334], [-4.616, -0.878, -9.873], [-6.147, 1.765, -9.756], [-3.09, 1.759, -9.745], [-1.52, 4.433, -9.73], [-0.024, 1.778, -9.714], [-4.616, -0.885, -7.945], [-6.145, 1.768, -7.876], [-3.086, 1.765, -7.872], [-1.533, 4.44, -7.859], [-7.694, -0.884, -7.848], [-3.085, 3.552, -7.258], [-6.143, -1.776, -7.255], [-4.616, 0.874, -7.245], [-1.543, 0.888, -7.224], [-7.686, 0.89, -7.223], [-1.539, 0.888, -5.341], [-6.145, -1.776, -5.359], [-7.688, 0.89, -5.34], [-3.08, 3.552, -5.362], [-4.614, 0.881, -5.353], [-7.686, -0.89, -4.723], [-4.613, -0.89, -4.722], [-6.148, 1.776, -4.723], [-1.541, 4.438, -4.722], [-3.079, 1.776, -4.724], [-7.69, -0.888, -2.836], [-4.614, -0.888, -2.836], [-6.152, 1.776, -2.836], [-1.538, 4.44, -2.836], [-3.076, 1.776, -2.836], [-6.152, 0.0, -2.205], [-3.076, 0.0, -2.205], [-4.614, 2.664, -2.205], [0.0, 0.0, -2.205], [-1.538, 2.664, -2.205], [-6.152, 0.0, -0.312], [-3.076, 0.0, -0.312], [-4.614, 2.664, -0.312], [0.0, 0.0, -0.312], [-1.538, 2.664, -0.312], [-7.69, -0.888, 0.312], [-4.614, -0.888, 0.312], [-6.152, 1.776, 0.312], [-1.538, 4.44, 0.312], [-3.076, 1.776, 0.312], [-7.69, -0.888, 2.199], [-4.614, -0.888, 2.199], [-6.152, 1.776, 2.199], [-1.538, 4.44, 2.199], [-3.076, 1.776, 2.199], [-1.538, 0.888, 2.83], [-6.152, -1.776, 2.83], [-7.69, 0.888, 2.83], [-3.076, 3.552, 2.83], [-4.614, 0.888, 2.83], [-1.537, 0.889, 4.726], [-6.151, -1.776, 4.725], [-7.688, 0.889, 4.724], [-3.076, 3.552, 4.724], [-4.612, 0.888, 4.726], [-7.689, -0.886, 5.35], [-4.613, -0.888, 5.351], [-6.15, 1.776, 5.35], [-1.538, 4.439, 5.348], [-3.075, 1.777, 5.352], [-1.539, 4.44, 7.235], [-7.689, -0.886, 7.238], [-6.149, 1.776, 7.239], [-4.612, -0.887, 7.24], [-3.076, 1.78, 7.243], [-7.689, 2.662, 7.864], [-6.15, -0.0, 7.873], [-3.074, 0.004, 7.874], [-1.536, 2.666, 7.873], [-4.615, 2.667, 7.881], [-0.005, 5.32, 9.746], [-3.07, 0.008, 9.762], [-6.15, -0.005, 9.766], [-1.535, 2.664, 9.772], [-4.625, 2.669, 9.78], [-7.689, -0.916, 10.412], [-3.077, 1.775, 10.424], [-6.164, 1.765, 10.421], [-1.538, 4.445, 10.419], [-4.604, -0.879, 10.428], [-1.564, 1.693, 12.77], [-4.031, 1.746, 12.819], [-6.772, -1.016, 12.824], [-6.589, 1.669, 12.857], [-4.206, -0.913, 12.861], [-1.552, 4.381, 12.863], [-2.836, 3.051, 14.759], [-0.274, 0.36, 14.776], [-5.401, 0.376, 14.781], [-0.276, 3.038, 14.832], [-5.4, 3.04, 14.846], [-2.831, 0.372, 14.854], [-4.112, 1.71, 16.738], [-1.551, 4.369, 16.74], [-6.684, -0.955, 16.739], [-1.551, 1.71, 16.738], [-6.678, 1.704, 16.74], [-4.118, -0.958, 16.741], [-2.835, 0.376, 18.666], [-0.271, 3.038, 18.674], [-5.397, 3.035, 18.667], [-2.836, 3.04, 18.672], [-0.273, 0.376, 18.672], [-5.399, 0.373, 18.673], [-4.115, 1.707, 20.598], [-1.556, 4.381, 20.599], [-6.674, -0.965, 20.599], [-1.551, 1.709, 20.597], [-6.679, 1.703, 20.597], [-4.114, -0.958, 20.602], [-2.83, 0.396, 22.532], [-0.271, 3.039, 22.506], [-5.4, 3.013, 22.53], [-2.841, 3.058, 22.531], [-0.272, 0.376, 22.548], [-5.393, 0.355, 22.532]]}, "structure_relaxed_in_r2scan": {"lattice_angstrom": [[0.0, 5.327, 0.0], [-7.689, -2.664, 0.0], [0.489, -0.965, 40.437]], "species": ["Zn", "Zn", "Zn", "Zn", "Zn", "Zn", "Zn", "Zn", "Zn", "V", "V", "V", "Si", "Si", "Si", "Si", "Si", "C", "C", "C", "C", "C", "Si", "Si", "Si", "Si", "Si", "C", "C", "C", "C", "C", "Si", "Si", "Si", "Si", "Si", "C", "C", "C", "C", "C", "Si", "Si", "Si", "Si", "Si", "C", "C", "C", "C", "C", "Si", "Si", "Si", "Si", "Si", "C", "C", "C", "C", "C", "Si", "Si", "Si", "Si", "Si", "C", "C", "C", "C", "C", "Si", "Si", "Si", "Si", "Si", "C", "C", "C", "C", "C", "Si", "Si", "Si", "Si", "Si", "C", "C", "C", "C", "C", "Si", "Si", "Si", "Si", "Si", "C", "C", "C", "C", "C", "Si", "Si", "Si", "Si", "Si", "Zn", "Zn", "Zn", "Zn", "Zn", "Zn", "Zn", "Zn", "Zn", "V", "V", "V", "Zn", "Zn", "Zn", "Zn", "Zn", "Zn", "V", "V", "V", "Zn", "Zn", "Zn", "Zn", "Zn", "Zn", "Zn", "Zn", "Zn", "V", "V", "V", "Zn", "Zn", "Zn"], "cartesian_positions_angstrom": [[-7.139, -0.007, -16.047], [-2.069, 0.026, -16.044], [-4.604, 2.673, -16.018], [-2.054, 2.772, -16.026], [-7.153, 2.577, -16.023], [-4.603, 0.006, -15.984], [-0.759, 1.345, -14.378], [-5.812, 1.173, -14.068], [-3.402, -1.165, -14.053], [-3.251, 1.544, -13.997], [-5.956, -1.53, -13.988], [-0.765, 4.013, -13.878], [-4.614, 2.643, -12.327], [-6.797, -0.11, -12.262], [-2.432, 0.15, -12.259], [-1.63, 2.505, -12.203], [-7.573, -2.469, -12.203], [-3.017, -0.006, -10.439], [-6.224, 0.015, -10.432], [-4.617, 2.643, -10.431], [-7.662, 2.672, -10.322], [-1.581, 2.666, -10.319], [-4.621, -0.88, -9.88], [-6.152, 1.77, -9.761], [-3.093, 1.764, -9.75], [-1.525, 4.436, -9.728], [-0.027, 1.778, -9.706], [-4.616, -0.882, -7.944], [-6.143, 1.769, -7.874], [-3.087, 1.766, -7.87], [-1.533, 4.442, -7.854], [-7.694, -0.884, -7.842], [-3.086, 3.553, -7.26], [-6.142, -1.776, -7.255], [-4.617, 0.876, -7.246], [-1.544, 0.889, -7.225], [-7.685, 0.893, -7.224], [-1.54, 0.89, -5.34], [-6.145, -1.776, -5.358], [-7.688, 0.892, -5.34], [-3.081, 3.552, -5.361], [-4.615, 0.88, -5.353], [-7.686, -0.888, -4.722], [-4.613, -0.89, -4.721], [-6.148, 1.776, -4.722], [-1.542, 4.44, -4.721], [-3.08, 1.776, -4.724], [-7.69, -0.888, -2.836], [-4.614, -0.888, -2.836], [-6.152, 1.776, -2.836], [-1.538, 4.44, -2.836], [-3.076, 1.776, -2.836], [-6.152, 0.0, -2.205], [-3.076, 0.0, -2.205], [-4.614, 2.664, -2.205], [0.0, 0.0, -2.205], [-1.538, 2.664, -2.205], [-6.152, 0.0, -0.312], [-3.076, 0.0, -0.312], [-4.614, 2.664, -0.312], [0.0, 0.0, -0.312], [-1.538, 2.664, -0.312], [-7.69, -0.888, 0.312], [-4.614, -0.888, 0.312], [-6.152, 1.776, 0.312], [-1.538, 4.44, 0.312], [-3.076, 1.776, 0.312], [-7.69, -0.888, 2.199], [-4.614, -0.888, 2.199], [-6.152, 1.776, 2.199], [-1.538, 4.44, 2.199], [-3.076, 1.776, 2.199], [-1.538, 0.888, 2.83], [-6.152, -1.776, 2.83], [-7.69, 0.888, 2.83], [-3.076, 3.552, 2.83], [-4.614, 0.888, 2.83], [-1.54, 0.889, 4.724], [-6.152, -1.776, 4.723], [-7.69, 0.888, 4.722], [-3.078, 3.551, 4.722], [-4.613, 0.887, 4.724], [-7.69, -0.887, 5.349], [-4.613, -0.888, 5.352], [-6.15, 1.775, 5.35], [-1.541, 4.438, 5.348], [-3.077, 1.777, 5.354], [-1.543, 4.438, 7.232], [-7.691, -0.889, 7.235], [-6.15, 1.773, 7.235], [-4.612, -0.887, 7.242], [-3.077, 1.779, 7.247], [-7.692, 2.657, 7.859], [-6.153, -0.003, 7.871], [-3.075, 0.003, 7.879], [-1.535, 2.666, 7.875], [-4.619, 2.666, 7.882], [-0.005, 5.31, 9.74], [-3.071, 0.007, 9.773], [-6.154, -0.01, 9.769], [-1.53, 2.665, 9.784], [-4.627, 2.67, 9.788], [-7.685, -0.928, 10.403], [-3.08, 1.778, 10.421], [-6.169, 1.761, 10.417], [-1.536, 4.449, 10.42], [-4.606, -0.875, 10.432], [-1.546, 1.691, 12.717], [-4.029, 1.755, 12.797], [-6.746, -1.047, 12.784], [-6.595, 1.654, 12.827], [-4.206, -0.909, 12.854], [-1.561, 4.392, 12.865], [-2.829, 3.058, 14.753], [-0.269, 0.357, 14.753], [-5.395, 0.377, 14.765], [-0.266, 3.037, 14.801], [-5.395, 3.038, 14.828], [-2.83, 0.381, 14.841], [-4.111, 1.704, 16.725], [-1.546, 4.369, 16.73], [-6.682, -0.951, 16.722], [-1.546, 1.713, 16.725], [-6.676, 1.709, 16.735], [-4.116, -0.964, 16.737], [-2.831, 0.382, 18.646], [-0.269, 3.037, 18.659], [-5.397, 3.036, 18.652], [-2.832, 3.042, 18.654], [-0.269, 0.376, 18.655], [-5.395, 0.374, 18.654], [-4.114, 1.707, 20.582], [-1.555, 4.379, 20.578], [-6.674, -0.963, 20.58], [-1.55, 1.71, 20.576], [-6.679, 1.706, 20.574], [-4.114, -0.956, 20.575], [-2.832, 0.391, 22.512], [-0.27, 3.043, 22.48], [-5.397, 3.022, 22.508], [-2.84, 3.055, 22.498], [-0.27, 0.377, 22.515], [-5.389, 0.36, 22.499]]}}], "notes_on_the_results": {"notes": ["the search could add or remove atoms at the chemical potentials given, as if from a reservoir, and the interface energy includes what that gained; had the two crystals been their only source, with pure elements left over, the same cells would give 1.79 J/m², or less if those elements reacted in turn"]}, "run_times": ["structure search with the learned potential PET-MAD, 2 runs (81 to 143 atoms): 339 to 601 s each on 16 vCPUs (Intel Xeon).", "r²SCAN relaxation in our DFT code, 2 runs (81 to 143 atoms): 132 to 218 s each on 16 vCPUs (Intel Xeon).", "r²SCAN single point in our DFT code (81 atoms): 520 s on 16 vCPUs (Intel Xeon).", "r²SCAN single point in our DFT code (143 atoms): 207 s on 16 vCPUs (Intel Xeon)."]}